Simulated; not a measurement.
{"formula": "Ta5Ge3", "space_group": "I4/mcm", "property": "Bader charges", "method": {"name": "r²SCAN, with Bader's analysis of the density", "program": "our DFT code", "known_error": "In our tests on over 100 crystals, our DFT code's and VASP's mean charges of an element differed by 0.01 e in the median, and by about 0.3 e at most, in perchlorates, where our DFT code's match a calculation with all the electrons."}, "notes": ["Sites are numbered by element in the order of the structure's list, and are given only where an element's atoms differ by 0.05 e or more.", "A Bader charge is not an oxidation state: in a salt it's usually smaller, and in an alloy it also counts how the atoms share the space.", "Our own script averages the atoms' charges, and gives any maximum of the density on a bond between two like atoms of a non-metal or metalloid to those atoms.", "Electrons between the atoms, as in an electride, count as an atom's unless the density has a maximum there.", "The values leave out spin–orbit coupling."], "values": {"mean_charges_e": {"Ta": 0.75, "Ge": -1.24}, "charges_of_unlike_sites_e": {"Ge1": -1.31, "Ge2": -1.21}, "mean_basin_volumes_Å3": {"Ta": 15.9, "Ge": 17.6}}, "structure": {"cell": {"a": 6.627, "c": 12.024}, "sites": [["Ta", "4c", 0, 0, 0], ["Ta", "16l", 0.1609, 0.6609, 0.1539], ["Ge", "4a", 0, 0, 0.25], ["Ge", "8h", 0.364, 0.864, 0]], "relaxed_in": "r²SCAN", "starting_structure": "a calculated one from the Materials Project"}, "ground_state": {"method": "r²SCAN", "program": "our DFT code", "energy_above_hull_meV_per_atom": 0, "magnetic_order": "none"}, "run_times": {"this_property": ["Our DFT code, r²SCAN single point with Bader charges (16 atoms, 392 k-points): 49 s on 4 vCPUs (Intel Xeon)."]}}